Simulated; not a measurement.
{"formula": "BaAu11Zn", "space_group": "C2/m", "property": "relaxed structure and formation energy", "method": {"name": "r²SCAN", "program": "dft", "known_error": "On alloys and other crystals with few anions or none in our tests, it missed measured formation enthalpies by 0.05 eV per atom and volumes by 1.5% on average. Its competing phases and elements may have used any of our builds. Put on one zero, their energies agreed within 0.13 meV per atom in nine of ten, but about one magnetic run in fifty ended in another state."}, "notes": ["A learned potential took the relaxation's first steps, and DFT finished it. No distortion of lower symmetry was looked for, except any that an order of spins or orbitals brings, so the crystal may be unstable against one.", "The values with spin–orbit coupling rest on a further run, with no atom moved. All the others leave it out.", "The hull is built from a list of measured and predicted phases of these elements, in the same method. Most of those were relaxed by a learned potential and then loosely by DFT, which in a few left the potential's cell as it was.", "In our tests the cohesive energies of 22 transition metals missed by 0.4 eV per atom on average, and a compound carries its elements' errors in proportion.", "The states at the Fermi level are averaged over about 0.1 eV.", "A label such as Au1 counts that element's sites, in the structure's order.", "The formation energy is relative to bcc Ba, fcc Au and hcp Zn.", "Our list of phases has no other structure of this formula, so none was compared."], "values": {"formation_energy_eV_per_atom": -0.26, "energy_above_hull_meV_per_atom": 14, "cohesive_energy_eV_per_atom": 3.43, "band_gap_eV": 0.0, "states_at_fermi_level_per_eV_per_atom": 0.29, "unenhanced_sommerfeld_coefficient_mJ_per_K2_per_mol_of_atoms": 0.68, "density_g_per_cm3": 15.56, "volume_Å3_per_atom": 19.45, "magnetic_order": "none", "formation_energy_with_spin_orbit_eV_per_atom": -0.257, "band_gap_with_spin_orbit_eV": 0.0, "states_at_fermi_level_with_spin_orbit_per_eV_per_atom": 0.3, "dimensions_of_bonding": 3, "is_polar": false, "nearest_neighbours_Å": {"Au–Zn": 2.57, "Au–Au": 2.76, "Ba–Au": 3.39}, "neighbours": {"Ba": "18 Au at 3.39 to 3.66 Å", "Au1": "2 Zn at 2.76 Å, 8 Au (4 at 2.80 and 4 at 2.89 Å) and 2 Ba at 3.66 Å [icosahedron]", "Au2": "10 Au at 2.76 to 2.96 Å and 2 Ba at 3.56 Å [icosahedron]", "Au3": "1 Zn at 2.57 Å, 9 Au at 2.81 to 3.27 Å and 2 Ba at 3.49 and 3.54 Å [distorted icosahedron]", "Au4": "11 Au at 2.80 to 3.33 Å, 1 Zn at 3.06 Å and 1 Ba at 3.39 Å", "Zn": "10 Au (4 at 2.57, 2 at 2.76 and 4 at 3.06 Å)"}, "shortest_distances_of_other_pairs_Å": {"Ba–Zn": 3.87}, "lowest_mixture_of_other_formulas": [{"formula": "Ba2Au17", "space_group": "R-3m", "share_of_atoms": 0.626, "formation_energy_eV_per_atom": -0.313, "structure_is_from": "Alexandria"}, {"formula": "Au3Zn", "space_group": "Cmce", "share_of_atoms": 0.308, "formation_energy_eV_per_atom": -0.149, "structure_is_from": "the Materials Project"}, {"formula": "BaAu5", "space_group": "P6/mmm", "share_of_atoms": 0.066, "formation_energy_eV_per_atom": -0.486, "structure_is_from": "the Materials Project"}], "energy_above_that_mixture_meV_per_atom": 14}, "structure": {"cell": {"a": 5.518, "b": 13.129, "c": 7.314, "beta": 107.44}, "sites": [["Ba", "2a", 0, 0, 0], ["Au", "2c", 0, 0, 0.5], ["Au", "4e", 0.25, 0.25, 0], ["Au", "8j", 0.0869, 0.3908, 0.2342], ["Au", "8j", 0.1402, 0.1792, 0.3496], ["Zn", "2d", 0, 0.5, 0.5]], "relaxed_in": "r²SCAN", "before_relaxation": {"source": "a calculated one from the Alexandria database", "space_group": "C2/m", "cell": {"a": 5.597, "b": 13.26, "c": 7.433, "beta": 109.05}, "sites": [["Ba", "2a", 0, 0, 0], ["Au", "2c", 0, 0, 0.5], ["Au", "4e", 0.25, 0.25, 0], ["Au", "8j", 0.0944, 0.3901, 0.2345], ["Au", "8j", 0.1534, 0.1772, 0.3502], ["Zn", "2d", 0, 0.5, 0.5]]}}, "notes_on_the_results": {"notes": ["The relaxed crystal is itself among the listed phases, one from Alexandria.", "No lower state came from starting with parallel spins."]}, "run_times": {"relaxation_and_ground_state": ["The learned potential PET-MAD, first guess at the structure, which DFT may not use (13 atoms): 10 s on 4 vCPUs (Intel Xeon).", "r²SCAN single point, 2 runs (13 atoms): 27 s (45 k-points, spin-polarised) and 29 s (160 k-points, light settings) on 4 vCPUs.", "r²SCAN single point, 3 runs (13 atoms): from 13 s (160 k-points, spin-polarised, light settings) to 22 s (420 k-points) on 16 vCPUs, summing to 51 s.", "r²SCAN relaxation (13 atoms, 160 k-points, 6 steps): 28 s on 16 vCPUs (Intel Xeon).", "r²SCAN single point with band energies (13 atoms, 192 k-points, bands at 294 k-points): 35 s on 16 vCPUs (AMD EPYC).", "r²SCAN single point with density of states (13 atoms, 80 k-points, 640-point k-mesh for the density of states): 13 s on 16 vCPUs (AMD EPYC).", "r²SCAN+SOC single point with density of states (13 atoms, 80 k-points, 640-point k-mesh for the density of states): 78 s on 16 vCPUs (Intel Xeon).", "Together these used 59 vCPU-minutes."]}}